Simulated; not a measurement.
{"formula": "Ba2BiFeO6", "space_group": "Fm-3m", "property": "relaxed structure and formation energy", "method": {"name": "r²SCAN+U (U = 2.5 eV on Fe)", "program": "dft", "known_error": "On oxides and halides with a U in our tests, it missed measured formation enthalpies by 0.03 eV per atom and volumes by 1% on average. Its competing phases and elements may have used any of our builds. Put on one zero, their energies agreed within 0.13 meV per atom in nine of ten, but about one magnetic run in fifty ended in another state."}, "notes": ["A learned potential took the relaxation's first steps, and DFT finished it. No distortion of lower symmetry was looked for, except any that an order of spins or orbitals brings, so the crystal may be unstable against one.", "The values with spin–orbit coupling rest on a further run, with no atom moved and the spins started along c. All the others leave it out. In our tests on four compounds of Pb, formation energies lay 0.12 eV per atom below measured enthalpies on average without the coupling, and 0.03 below with it.", "The hull is built from a list of measured and predicted phases of these elements, in the same method. Most of those were relaxed by a learned potential and then loosely by DFT, which in a few left the potential's cell as it was.", "The energies of the metals with a U, and of O₂, F₂ and Cl₂, each have a shift that is fitted to measured formation enthalpies.", "The formation energy is relative to bcc Ba, rhombohedral Bi, Fe's fitted energy and O₂'s fitted energy.", "Our list of phases has no other structure of this formula, so none was compared.", "Its gap is called direct or indirect in the zone of the magnetic cell, which is twice as large as the crystal's primitive cell and folds its bands.", "In our tests on oxides, the gap in r²SCAN with a U missed measured ones by 0.5 eV on average, and was about as often too wide as too narrow.", "r²SCAN+U can choose the wrong magnetic order, or give one to a crystal that really has none."], "caution": "Some of these results are doubtful; see the notes after them.", "values": {"formation_energy_eV_per_atom": -2.178, "energy_above_hull_meV_per_atom": 0, "band_gap_eV": 0.44, "gap_is_direct": true, "least_direct_gap_eV": 0.44, "density_g_per_cm3": 7.47, "volume_Å3_per_atom": 14.12, "magnetic_order": "antiferromagnetic", "kind_of_order_is_decided_in_this_method": true, "net_moment_μB_per_formula_unit": 0.0, "formation_energy_with_spin_orbit_eV_per_atom": -2.131, "band_gap_with_spin_orbit_eV": 0.47, "dimensions_of_bonding": 3, "is_polar": false, "nearest_neighbours_Å": {"Fe–O": 2.02, "Bi–O": 2.11, "Ba–O": 2.92}, "neighbours": {"Ba": "12 O at 2.92 Å [BaO₁₂ cuboctahedron]", "Bi": "6 O at 2.11 Å [BiO₆ octahedron]", "Fe": "6 O at 2.02 Å [FeO₆ octahedron]", "O": "1 Fe at 2.02 Å, 1 Bi at 2.11 Å (Fe–O–Bi 180°) and 4 Ba at 2.92 Å"}, "shortest_distances_of_other_pairs_Å": {"Ba–Bi": 3.58, "Ba–Fe": 3.58}, "lowest_mixture_of_other_formulas": [{"formula": "Ba3Bi2FeO9", "space_group": "P-3m1", "share_of_atoms": 0.75, "formation_energy_eV_per_atom": -2.135, "structure_is_from": "Alexandria"}, {"formula": "BaFeO3", "space_group": "R3m", "share_of_atoms": 0.25, "formation_energy_eV_per_atom": -2.208}], "energy_above_that_mixture_meV_per_atom": -25}, "structure": {"cell": {"a": 8.266}, "sites": [["Ba", "8c", 0.25, 0.25, 0.25], ["Bi", "4a", 0, 0, 0], ["Fe", "4b", 0.5, 0.5, 0.5], ["O", "24e", 0.2554, 0, 0]], "relaxed_in": "r²SCAN+U (U = 2.5 eV on Fe)", "before_relaxation": {"source": "a calculated one from the Alexandria database", "space_group": "Fm-3m", "cell": {"a": 8.386}, "sites": [["Ba", "8c", 0.25, 0.25, 0.25], ["Bi", "4a", 0, 0, 0], ["Fe", "4b", 0.5, 0.5, 0.5], ["O", "24e", 0.2557, 0, 0]]}}, "notes_on_the_results": {"notes": ["Through its 12 O, Ba shares faces with 6 Ba, 4 Bi and 4 Fe, and corners with 12 Ba. Through its 6 O, Bi shares faces with 8 Ba, and corners with 6 Fe. Through its 6 O, Fe shares faces with 8 Ba, and corners with 6 Bi.", "The relaxed crystal is itself among the listed phases, one from Alexandria.", "In its magnetic order, a distortion strains the crystal by up to 0.2%, which is averaged out in the structure that is given.", "Occupations of the d shells' natural orbitals, out of 1 for each spin, with U = 2.5 eV on Fe: Fe, majority 1.00 × 3, 0.98, 0.97 and minority 0.25 × 2, 0.11 × 3.", "The electrons with a U may settle in several states, and this is the lowest that a search found in this cell.", "Spin–orbit coupling changes the gap by at most a third, and on average narrows the direct gaps by under a third of the least one, so the bands are taken not to be inverted by it."]}, "run_times": {"relaxation_and_ground_state": ["The learned potential PET-OMat, first guess at the structure, which DFT may not use (10 atoms): 7 s on 4 vCPUs (Intel Xeon).", "r²SCAN+U single point, 13 runs (spin-polarised): from 5 s (10 atoms, 4×4×4 k-mesh) to 21 s (20 atoms, 64 k-points, light settings) on 4 vCPUs, summing to 2.7 min.", "r²SCAN+U single point, 2 runs (20 atoms, 150 k-points, spin-polarised): 10 to 14 s each on 16 vCPUs (AMD EPYC).", "r²SCAN+U search for the lowest filling of the orbitals, 2 runs (spin-polarised, light settings): 5 s (10 atoms, 16 k-points) and 8 s (20 atoms, 8 k-points) on 4 vCPUs (AMD EPYC).", "r²SCAN+U relaxation (10 atoms, 5×5×5 k-mesh, spin-polarised, 5 steps): 14 s on 4 vCPUs (AMD EPYC).", "r²SCAN+U relaxation, 2 runs (20 atoms, 64 k-points, spin-polarised, 5 steps): 14 to 16 s each on 16 vCPUs (AMD EPYC).", "r²SCAN+U single point (10 atoms, 5×5×5 k-mesh, light settings): 5 s on 4 vCPUs (AMD EPYC).", "r²SCAN+U single point with band energies, 2 runs (20 atoms, 150 k-points, spin-polarised): 7 s (bands at 6 k-points) and 22 s (bands at 67 k-points) on 16 vCPUs (AMD EPYC).", "r²SCAN+U single point with band energies (20 atoms, 36 k-points, bands at 12 k-points, spin-polarised): 20 s on 4 vCPUs (AMD EPYC).", "r²SCAN+U+SOC single point with band energies, 2 runs (20 atoms, 36 k-points): 86 s (bands at 12 k-points) and 5.3 min (with a search for the band edges over many further k-points) on 16 vCPUs (AMD EPYC).", "Together these used 2.4 vCPU-hours."]}}